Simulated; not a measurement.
{"formula": "Rb2CuPuBr6", "space_group": "C2/m", "property": "magnetic ground state among collinear orders", "method": {"name": "r²SCAN+rVV10", "program": "dft", "known_error": "On compounds of Ce, Yb and the actinides in our tests, it told rightly whether a magnet has a net moment or is an antiferromagnet in 29 of 41, and gave moments to 30 of 43 that have no magnetic order."}, "notes": ["The moments are spins alone, and a site's is that within a sphere whose radius is about 0.4 of its atom's shortest bond.", "The values with spin–orbit coupling rest on a further run, with no atom moved and the spins started along c. All the others leave it out. A small change in an actinide's spin doesn't show that the coupling matters little.", "r²SCAN binds monovalent Cu in halides too weakly against divalent Cu and the metal, by 0.3 to 0.5 eV for each Cu atom in our tests against measurement. So it makes the real CuCl, CuBr and CuI unstable, and halides with less Cu too stable.", "A partly filled 5f shell has several states in r²SCAN, and a calculation can end in one that is up to 0.1 eV per atom above the lowest, with another gap and another ranking of the magnetic orders. An order of the 5f electrons can distort a crystal far more here than it really does: in our tests it strained a cubic one by 3.5%.", "The moments on plutonium are the spins alone, without the orbital moment, which opposes the spin and is usually as large or larger. The real moments on plutonium, and their order, may be quite different, or they may vanish. With five 5f electrons plutonium's real moment is about 1 μB at most, and with six it is zero, so a larger spin here doesn't mean a larger real moment.", "r²SCAN puts the filled 5f levels of plutonium too high and the empty ones too low, so the real gap may be much wider than r²SCAN's, as it was by 1.5 to 2 eV in our tests of three dioxides.", "With spin–orbit coupling a gap in r²SCAN+rVV10 is usually too narrow, so it needn't be nearer the real one than the gap without."], "caution": "Some of these results are doubtful; see the notes after them.", "structure": {"cell": {"a": 12.638, "b": 7.78, "c": 6.705, "beta": 95.39}, "sites": [["Rb", "4i", 0.3509, 0, 0.2413], ["Cu", "2a", 0, 0, 0], ["Pu", "2c", 0, 0, 0.5], ["Br", "4i", 0.1573, 0, 0.8402], ["Br", "8j", 0.1048, 0.2608, 0.2962]], "relaxed_in": "r²SCAN+rVV10", "starting_structure": "a calculated one from the Alexandria database"}, "values": {"magnetic_order": "antiferromagnetic", "kind_of_order_is_decided_in_this_method": false, "net_moment_μB_per_formula_unit": 0.0, "site_moments_μB": {"Pu": [4.79, -4.79]}, "with_spin_orbit": {"sizes_of_spin_moments_μB": {"Pu": 4.62}}, "without_it_on_the_same_k_points": {"sizes_of_spin_moments_μB": {"Pu": 4.78}}, "list_of_orders_from_another_structure_or_filling": [{"order": "the ground state's order (spins opposed in none of the Pu–Pu pairs at 6.55 Å and 2/3 at 7.55 Å)", "energy_meV_per_magnetic_atom": -0.6}, {"order": "spins opposed in all of the Pu–Pu pairs at 6.55 Å and 2/3 at 7.55 Å", "energy_meV_per_magnetic_atom": -0.4}, {"order": "parallel spins", "energy_meV_per_magnetic_atom": 0}, {"order": "spins opposed in all of the Pu–Pu pairs at 6.55 Å and none at 7.55 Å", "energy_meV_per_magnetic_atom": 0.2}]}, "ground_state": {"method": "r²SCAN+rVV10", "program": "dft", "energy_above_hull_meV_per_atom": 58}, "notes_on_the_results": {"notes": ["By their coarse meshes of k-points, the list's energies can be several meV off.", "The runs in the list of orders had another structure, spin state or filling of the orbitals than the ground state, so their energies don't measure the coupling of its spins.", "The lowest orders that were compared lie within 1 meV per magnetic atom of each other, so in this method the crystal would order only below about 10 K, if at all, unless other pairs of spins couple more strongly.", "The crystal's relaxation began in space group P-3m1 with 10 atoms in the primitive cell, and didn't keep that symmetry.", "The magnetic order is undecided, since the lowest states are too close to rank with confidence. One of them has a net moment of 5.0 μB per formula unit, and the values are for another. Spins are parallel out to 6.71 Å, and opposed in all of the Pu–Pu pairs at 7.42 Å and in none at 7.78 Å. The spins form alternating (100) layers, 6.3 Å apart. With its spins parallel, the net moment is 5.00 μB per formula unit, which counts the spin outside the spheres too.", "This is the lowest state found from four collinear starts. The list's distances and energies, per Pu, are from rougher runs with fewer k-points, on the structure to which parallel spins first relaxed. With the two compared states relaxed and with the full k-points, this state lies 0.2 meV per Pu below parallel spins. In the rougher runs, an opposed order at −0.4 meV per Pu has a gap in r²SCAN+rVV10 that is 0.06 eV wider than parallel spins'.", "Parallel spins gain 118 meV per Pu by a distortion that changes the crystal's symmetry, to which an opposed order led, and the comparison allows for that. Much of that gain may come from another filling of the f orbitals, and not from the atoms' moves."]}}